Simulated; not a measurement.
{"material": "amorphous HfO₂", "defect": "Pd in place of Hf", "method": "These results are calculated by density functional theory, in the hybrid HSE06 unless a key names another functional. The film is modelled by 6 periodic cells, with no surface, which were chosen from 12 for a low energy and a wide gap. First the learned potential PET-MAD-S 1.6 quenched them from the melt at about 70 K/ps, with springs to keep hot anions from pairing. r²SCAN then aged each by keeping whichever of over 100 local disturbances lowered it, and r²SCAN+rVV10 relaxed it to zero stress. Plain r²SCAN then relaxed its atoms once more. Each site is a random Hf atom of a cell. The film only relaxes about the defect, and isn't melted or annealed with it, so an impurity that was there during growth may be bonded otherwise. Our plane-wave PAW DFT code relaxed each charge at fixed volume and spin, first in r²SCAN (500 eV) from distorted starts and from the neighbouring charges' structures, and then in HSE06 (450 eV) from the best of those, and at some sites also from the bond that two holes make in the cell with nothing added, at Γ. Spin–orbit coupling and zero-point motion are left out. Charged cells have Kumagai and Oba's correction, and vertical levels that of Gake et al., both in our own code, with the film's dielectric constants from perturbation theory in r²SCAN, at Γ in one to three of its cells. A carrier that is trapped away from the defect gets a point charge of its own, even in a neutral cell. Where such a neutral has one pair and no spin, the defect's point charge is shifted by the dipole of the ions' moves. With a distant carrier the correction is rough, and can be off by more than the error stated below.", "known_error": "In our tests, mostly on vacancies, H and main-group guests in oxides and nitrides, a site's thermodynamic level in HSE06 moved by 0.05 eV in VASP at the same structures (root mean square), by 0.2 in a cell four times as large, and by 0.2 with 60% more starts, which moved a mean of six sites by 0.1. Most hardly moved, and a few by 1 eV or more. Those starts moved HSE06's vertical levels by 0.4 eV, and formation energies in both HSE06 and r²SCAN by 0.2, apart from two sites in Si₃N₄. Where we compared them, HSE06's gaps of such cells lay from about 1.5 eV under measured ones (SiO₂ and AlN) to about 1 over (Nb₂O₅), so whether a level near an edge is in a real film's gap isn't settled.", "check_against_measurements": "In HSE06, eleven vertical levels in amorphous oxides were 0.9 eV from measured absorption, photoemission and detrapping energies (root mean square), which misses our bar of 0.6, though an absorption also has the attraction that these leave out. The error in a change was 1.2 eV, against 2.1 for predicting none. HSE06's thermodynamic levels in two silicate glasses failed against redox potentials in melts: under 80% of pairs were in order, and changes were worse than predicting none. A melt compensates each charge and these cells don't, and the errors follow the defect's charge, by about 1 eV for each unit.", "definitions": "A level is the Fermi level at which two relaxed charges are equal in energy, whatever barrier lies between them. A vertical level keeps the atoms of its first charge, and has no attraction between electron and hole. Each method's edges are its own highest filled and lowest empty levels of the same cell with nothing added. They can be tail states, and they and the film's own traps can lie on the miscoordinated atoms that a fast quench leaves. U is the level at which a charge gains an electron less that at which it loses one. It is given only at sites where every carrier is on or beside the defect, and the spin on the Pd changes in both steps with no bond between anions made or broken, so its mean needn't be the difference of the mean levels. A carrier counts as spread if under about half of it lies in a sphere of 15 atoms' volume. So small a cell can't hold a shallow, hydrogen-like state. A state with no unpaired electron is spin-restricted. Some vertical levels' final states were also tried with two unpaired electrons, of parallel or opposed spins, and the lowest that is on or beside the defect counts. Each method has its own state of each charge, which is the lowest that it found before any correction, except that one with a spread carrier has to be 0.7 eV lower to count, and one with a carrier trapped elsewhere 0.5 eV. Charges that weren't tried can be lower, as the film itself can trap further carriers. A bond is any contact within 0.45 Å of the covalent radii's sum that no third atom bridges at over 80°. But two cations, or two anions, that have two N or O neighbours in common count as bonded only if they share a filled orbital near the gap. Formation energies have the Fermi level at the method's own valence edge, and exchange atoms with fcc Pd and hcp Hf. They leave out what the glass itself gained, where undoing the defect shows a gain. If the Pd held all the change, its formal valence would be the charge plus 4. An atom's spin or share is that in its Voronoi cell. Where a state lists contacts between the film's cations, two that have an N or O neighbour in common appear only if they share a filled orbital near the gap. A real bond can be missing from that list.", "charges_tried": ["+1", "0", "−1", "−2", "−3", "−4"], "site": "2 of 6", "place_angstrom": [5.26, 6.97, 9.06], "bonds_of_the_Hf_that_was_there_in_r2scan": "O at 2.04, O at 2.06, O at 2.10, O at 2.18, O at 2.31, O at 2.33, O at 2.40, O at 2.46, O at 2.69 Å", "the_host_cells_atoms_by_number_of_bonds_in_r2scan": {"Hf": {"6": 9, "7": 20, "8": 6, "9": 1}, "O": {"2": 1, "3": 37, "4": 32, "5": 2}}, "structure_before_relaxing_made_from_the_r2scan_host": {"lattice_angstrom": [[10.716, 0.198, -0.135], [0.195, 10.856, 0.181], [-0.131, 0.181, 10.721]], "positions_angstrom": {"Hf1": [1.67, 3.96, 5.41], "Hf2": [6.84, 9.04, 3.73], "Hf3": [1.4, 0.49, 5.13], "Hf4": [10.37, 1.7, 2.47], "Hf5": [6.75, 5.89, 2.44], "Hf6": [5.94, 1.47, 8.75], "Hf7": [9.3, 11.17, 10.78], "Hf8": [10.06, 5.91, 7.61], "Hf9": [9.34, 3.9, 4.69], "Hf10": [2.89, 4.46, 9.14], "Hf11": [5.9, 4.32, 7.35], "Hf12": [5.94, 4.17, 10.67], "Hf13": [2.96, 1.64, 7.52], "Hf14": [10.06, 9.2, 4.92], "Hf15": [3.14, 9.58, 9.57], "Hf16": [7.66, 6.71, 5.67], "Hf17": [6.6, 9.41, 0.5], "Hf18": [2.44, 4.19, 1.81], "Hf19": [4.82, 9.37, 6.46], "Hf20": [9.97, 4.2, 0.06], "Hf21": [1.61, 8.99, 2.24], "Hf22": [10.19, 6.52, 2.88], "Hf23": [7.77, 9.19, 8.01], "Hf24": [6.88, 1.93, 2.2], "Hf25": [0.23, 10.12, 8.13], "Hf26": [4.4, 6.13, 4.87], "Hf27": [4.11, 7.13, 1.28], "Hf28": [2.0, 7.46, 6.84], "Hf29": [1.72, 1.21, 0.14], "Hf30": [8.98, 7.84, 10.76], "Hf31": [9.47, 2.66, 7.6], "Hf32": [4.57, 2.64, 4.63], "Hf33": [1.31, 6.86, 10.36], "Hf34": [4.22, 10.75, 2.73], "Hf35": [7.54, 0.67, 5.51], "O36": [5.91, 6.32, 6.53], "O37": [1.08, 9.46, 6.24], "O38": [8.3, 10.36, 4.19], "O39": [10.89, 7.74, 1.1], "O40": [1.42, 5.94, 8.25], "O41": [3.9, 3.96, 0.49], "O42": [8.36, 4.91, 6.44], "O43": [4.77, 8.72, 10.52], "O44": [1.63, 2.27, 1.87], "O45": [2.92, 12.92, 5.52], "O46": [9.86, 4.17, 8.78], "O47": [5.77, 6.01, 0.48], "O48": [3.08, 4.05, 3.8], "O49": [10.38, 2.18, 0.23], "O50": [2.34, 2.45, 9.4], "O51": [8.77, 2.79, 3.06], "O52": [10.02, 6.48, 9.68], "O53": [5.26, 10.09, 4.49], "O54": [4.22, 5.5, 7.98], "O55": [8.57, 6.46, 1.55], "O56": [6.48, 1.84, 4.32], "O57": [3.57, 8.38, 7.98], "O58": [6.67, 10.97, 7.29], "O59": [7.33, 10.84, 9.79], "O60": [0.13, 5.08, 4.43], "O61": [7.0, 8.8, 5.87], "O62": [0.42, 2.4, 4.34], "O63": [8.83, 2.14, 5.75], "O64": [1.35, 4.74, 10.56], "O65": [10.68, 10.97, 4.02], "O66": [6.36, 8.0, 1.96], "O67": [7.37, 2.75, 7.96], "O68": [8.59, 9.35, 1.06], "O69": [3.64, 8.67, 2.54], "O70": [2.53, 3.62, 7.25], "O71": [4.54, 1.8, 2.78], "O72": [8.55, 0.98, 1.52], "O73": [10.65, 4.05, 6.44], "O74": [2.51, 5.83, 5.66], "O75": [3.22, 0.0, 0.67], "O76": [6.55, 5.36, 8.98], "O77": [4.63, 5.95, 2.85], "O78": [8.79, 7.82, 4.11], "O79": [1.26, 8.44, 8.75], "O80": [4.18, 0.38, 8.78], "O81": [0.54, 10.55, 1.32], "O82": [3.32, 10.74, 6.54], "O83": [2.19, -0.24, 3.37], "O84": [8.21, 5.38, 3.88], "O85": [5.37, 4.34, 5.25], "O86": [2.31, 6.24, 1.68], "O87": [6.34, 3.89, 2.11], "O88": [6.27, 7.04, 4.18], "O89": [4.9, 2.24, 6.76], "O90": [5.87, 8.63, 8.04], "O91": [10.81, 4.87, 1.8], "O92": [6.27, 1.91, 0.17], "O93": [0.72, 1.14, 7.0], "O94": [8.09, 4.01, 0.23], "O95": [6.27, 10.57, 2.16], "O96": [10.72, 7.36, 6.23], "O97": [2.37, 8.43, 0.4], "O98": [3.75, 7.97, 5.53], "O99": [9.25, 10.14, 6.7], "O100": [8.51, 7.34, 7.49], "O101": [0.61, 8.02, 3.7], "O102": [9.55, 9.42, 9.36], "O103": [4.92, 3.32, 8.99], "O104": [7.22, 8.08, 9.89], "O105": [3.35, 6.57, 10.04], "O106": [1.63, 10.9, 9.43], "O107": [9.58, 1.03, 8.72], "Pd108": [5.26, 6.97, 9.06]}}, "gap_in_hse06_ev": 5.43, "gap_in_r2scan_ev": 4.33, "levels": [{"charges": "+1/0", "above_valence_edge_in_hse06_ev": null, "below_conduction_edge_in_hse06_ev": null, "notes_on_hse06": ["Here there is no value, as at charge +1 and 0 two holes may do better in the bond that they make in the cell with nothing added, which the search didn't settle."]}, {"charges": "0/−1", "above_valence_edge_in_hse06_ev": null, "below_conduction_edge_in_hse06_ev": null, "notes_on_hse06": ["Here there is no value, as at charge 0 two holes may do better in the bond that they make in the cell with nothing added, which the search didn't settle."]}, {"charges": "−1/−2", "above_valence_edge_in_hse06_ev": 1.26, "below_conduction_edge_in_hse06_ev": 4.17, "above_valence_edge_in_r2scan_ev": 0.7}, {"charges": "−2/−3", "above_valence_edge_in_hse06_ev": 3.08, "below_conduction_edge_in_hse06_ev": 2.36, "above_valence_edge_in_r2scan_ev": 2.39}, {"charges": "−3/−4", "above_valence_edge_in_hse06_ev": 4.16, "below_conduction_edge_in_hse06_ev": 1.27, "above_valence_edge_in_r2scan_ev": 3.26}, {"charges": "0/−2", "above_valence_edge_in_hse06_ev": null, "below_conduction_edge_in_hse06_ev": null, "notes_on_hse06": ["Here there is no value, as at charge 0 two holes may do better in the bond that they make in the cell with nothing added, which the search didn't settle."]}], "vertical_levels": [{"from_charge": "−1", "to_charge": "0", "above_valence_edge_in_hse06_ev": 0.0, "below_conduction_edge_in_hse06_ev": 5.43, "notes_on_hse06": ["Here it lies within the valence band."]}, {"from_charge": "−1", "to_charge": "−2", "above_valence_edge_in_hse06_ev": 2.69, "below_conduction_edge_in_hse06_ev": 2.74}, {"from_charge": "−2", "to_charge": "−1", "above_valence_edge_in_hse06_ev": 0.33, "below_conduction_edge_in_hse06_ev": 5.11}, {"from_charge": "−2", "to_charge": "−3", "above_valence_edge_in_hse06_ev": 4.27, "below_conduction_edge_in_hse06_ev": 1.17}, {"from_charge": "−3", "to_charge": "−2", "above_valence_edge_in_hse06_ev": 1.93, "below_conduction_edge_in_hse06_ev": 3.5}, {"from_charge": "−3", "to_charge": "−4", "above_valence_edge_in_hse06_ev": 5.59, "below_conduction_edge_in_hse06_ev": -0.16, "notes_on_hse06": ["Here it lies within the conduction band."]}, {"from_charge": "−4", "to_charge": "−3", "above_valence_edge_in_hse06_ev": 2.63, "below_conduction_edge_in_hse06_ev": 2.8}], "u_by_charge_in_hse06_ev": {"−2": 1.81, "−3": 1.08}, "states_in_hse06": [{"charge": "+1", "unpaired_electrons": 1, "carriers": "on or beside the defect", "lowest_of_the_charges_tried_at_fermi_levels": "unknown, as one charge has no reliable energy", "bonds_of_the_added_Pd": "O at 1.90, O at 1.95, O at 1.96, O at 1.97, O at 2.05, O at 2.21 Å", "atoms_with_most_spin": [{"atom": "O76", "spin": 0.7, "from_the_added_atom_angstrom": 1.9, "bonds": "Pd at 1.95, Hf at 2.17, Hf at 2.32 Å"}, {"atom": "O103", "spin": 0.21, "from_the_added_atom_angstrom": 3.4, "bonds": "Hf at 2.12, Hf at 2.19, Hf at 2.19, Hf at 2.35 Å"}], "unpaired_electrons_tried_in_either_method": [1, 3, 5], "starts": {"HSE06": 3, "r²SCAN": 21}, "largest_force_ev_per_angstrom": 0.024, "relaxed_positions_of_atoms_that_moved_over_0.15_angstrom": {"Hf1": [1.62, 3.83, 5.39], "Hf6": [6.03, 1.56, 8.88], "Hf11": [6.04, 4.18, 7.16], "Hf12": [5.91, 4.25, 10.83], "Hf13": [2.87, 1.51, 7.58], "Hf15": [3.54, 9.58, 9.37], "Hf17": [6.71, 9.43, 0.59], "Hf19": [4.71, 9.14, 6.32], "Hf21": [1.64, 8.88, 2.04], "Hf23": [7.63, 9.18, 8.1], "Hf26": [4.22, 6.03, 4.77], "Hf27": [4.23, 7.14, 1.13], "Hf28": [1.77, 7.38, 6.65], "Hf33": [1.36, 6.9, 10.19], "O36": [5.74, 6.55, 6.59], "O39": [10.98, 7.76, 0.92], "O42": [8.08, 4.89, 6.44], "O43": [4.8, 9.0, 10.78], "O45": [3.0, 12.78, 5.53], "O47": [5.9, 6.0, 0.69], "O54": [4.05, 5.24, 7.56], "O57": [3.41, 8.07, 7.82], "O58": [6.83, 11.06, 7.5], "O59": [7.37, 10.96, 9.97], "O60": [0.1, 4.91, 4.35], "O61": [6.89, 8.87, 6.01], "O70": [2.43, 3.49, 7.24], "O74": [2.31, 5.74, 5.55], "O76": [6.17, 5.49, 8.88], "O78": [8.65, 7.9, 4.17], "O79": [1.05, 8.28, 8.55], "O80": [4.28, 0.56, 8.85], "O82": [3.36, 10.57, 6.71], "O86": [2.4, 6.3, 1.48], "O89": [5.0, 2.36, 6.77], "O90": [5.52, 8.9, 8.26], "O94": [8.06, 4.21, 0.05], "O96": [10.5, 7.22, 6.09], "O97": [2.47, 8.44, 0.11], "O98": [3.52, 7.87, 5.36], "O101": [0.5, 8.02, 3.57], "O103": [5.07, 3.52, 9.02], "O104": [7.26, 8.23, 9.92], "O105": [3.52, 6.48, 9.85], "O106": [1.92, 10.83, 9.18], "O107": [9.84, 1.03, 8.84], "Pd108": [4.83, 6.8, 8.31]}}, {"charge": "0", "unpaired_electrons": 0, "carriers": "on or beside the defect", "lowest_of_the_charges_tried_at_fermi_levels": "unknown, as one charge has no reliable energy", "bonds_of_the_added_Pd": "O at 1.89, O at 1.94, O at 1.97, O at 2.00, O at 2.07, O at 2.25 Å", "other_minima": [{"uncorrected_energy_over_this_in_hse06_ev": 1.03, "unpaired_electrons": 0}], "unpaired_electrons_tried_in_either_method": [0, 2, 4], "starts": {"HSE06": 2, "r²SCAN": 21}, "largest_force_ev_per_angstrom": 0.034, "relaxed_positions_of_atoms_that_moved_over_0.15_angstrom": {"Hf1": [1.62, 3.81, 5.4], "Hf6": [6.01, 1.55, 8.9], "Hf11": [6.02, 4.2, 7.3], "Hf15": [3.54, 9.56, 9.36], "Hf19": [4.72, 9.09, 6.31], "Hf21": [1.65, 8.86, 2.04], "Hf23": [7.63, 9.18, 8.11], "Hf26": [4.21, 6.03, 4.78], "Hf27": [4.22, 7.13, 1.13], "Hf28": [1.77, 7.37, 6.67], "Hf31": [9.59, 2.57, 7.63], "Hf33": [1.36, 6.88, 10.18], "O36": [5.67, 6.72, 6.56], "O39": [10.98, 7.75, 0.91], "O42": [8.11, 4.92, 6.46], "O43": [4.79, 8.98, 10.78], "O45": [3.0, 12.78, 5.52], "O47": [5.9, 6.02, 0.67], "O54": [4.08, 5.23, 7.6], "O57": [3.4, 8.09, 7.83], "O58": [6.88, 11.08, 7.53], "O59": [7.37, 10.97, 10.01], "O60": [0.09, 4.9, 4.36], "O61": [6.9, 8.92, 6.0], "O68": [8.72, 9.31, 1.14], "O70": [2.46, 3.48, 7.23], "O74": [2.32, 5.72, 5.57], "O76": [6.26, 5.52, 8.84], "O78": [8.65, 7.89, 4.2], "O79": [1.01, 8.25, 8.56], "O80": [4.27, 0.53, 8.86], "O82": [3.38, 10.56, 6.69], "O86": [2.39, 6.29, 1.51], "O88": [6.17, 7.06, 4.3], "O90": [5.52, 8.93, 8.26], "O94": [8.08, 4.21, 0.07], "O96": [10.51, 7.2, 6.09], "O97": [2.47, 8.42, 0.11], "O98": [3.47, 7.87, 5.34], "O101": [0.5, 8.01, 3.57], "O104": [7.27, 8.23, 9.92], "O105": [3.52, 6.45, 9.87], "O106": [1.91, 10.79, 9.2], "O107": [9.85, 1.03, 8.86], "Pd108": [4.84, 6.79, 8.32]}}, {"charge": "−1", "unpaired_electrons": 1, "carriers": "on or beside the defect", "lowest_of_the_charges_tried_at_fermi_levels": "unknown, as one charge has no reliable energy", "formation_energy_in_r2scan_ev": 12.06, "correction_included_in_hse06_ev": 0.15, "bonds_of_the_added_Pd": "O at 1.95, O at 1.97, O at 1.99, O at 2.06, O at 2.16 Å", "atoms_with_most_spin": [{"atom": "Pd108", "spin": 0.58}, {"atom": "O105", "spin": 0.21, "from_the_added_atom_angstrom": 2.2, "bonds": "Hf at 2.12, Pd at 2.16, Hf at 2.21, Hf at 2.25 Å"}, {"atom": "O54", "spin": 0.1, "from_the_added_atom_angstrom": 2.1, "bonds": "Pd at 2.06, Hf at 2.09, Hf at 2.14, Hf at 2.32 Å"}], "unpaired_electrons_tried_in_either_method": [1, 3], "starts": {"HSE06": 2, "r²SCAN": 15}, "largest_force_ev_per_angstrom": 0.036, "relaxed_positions_of_atoms_that_moved_over_0.15_angstrom": {"Hf1": [1.82, 4.06, 5.37], "Hf2": [6.84, 9.05, 3.93], "Hf7": [9.13, 11.29, 10.76], "Hf9": [9.5, 3.9, 4.64], "Hf10": [2.75, 4.31, 9.23], "Hf11": [5.19, 4.14, 7.3], "Hf12": [5.76, 4.06, 10.56], "Hf13": [3.07, 1.57, 7.67], "Hf15": [3.3, 9.54, 9.69], "Hf17": [6.71, 9.46, 0.71], "Hf18": [2.25, 4.16, 1.75], "Hf20": [9.78, 4.32, 0.01], "Hf21": [1.44, 9.17, 2.34], "Hf27": [4.12, 7.3, 1.43], "Hf29": [1.34, 1.18, -0.12], "Hf31": [9.88, 2.51, 7.59], "Hf32": [4.52, 2.42, 4.58], "Hf34": [4.21, 10.67, 2.44], "Hf35": [7.62, 0.85, 5.8], "O36": [5.87, 5.95, 6.54], "O38": [8.28, 10.37, 4.49], "O40": [1.63, 5.96, 8.3], "O41": [3.75, 3.86, 0.44], "O42": [8.75, 5.02, 6.32], "O43": [4.63, 9.41, 11.26], "O44": [1.4, 2.3, 1.6], "O45": [2.89, 13.01, 5.7], "O47": [5.66, 5.93, 0.55], "O48": [2.93, 3.85, 3.63], "O49": [9.98, 2.32, 0.27], "O50": [1.68, 2.58, 9.04], "O54": [4.63, 5.3, 8.95], "O57": [3.36, 8.74, 7.85], "O58": [6.56, 10.71, 7.25], "O61": [6.95, 8.6, 5.99], "O63": [9.02, 2.28, 5.74], "O65": [10.77, 10.83, 3.88], "O67": [8.0, 1.62, 7.82], "O69": [3.4, 8.69, 2.73], "O70": [3.07, 3.84, 7.19], "O72": [8.49, 0.91, 1.65], "O73": [10.96, 4.01, 6.5], "O75": [2.97, 0.28, 0.59], "O76": [6.56, 3.56, 8.61], "O78": [8.81, 7.79, 4.26], "O80": [4.36, 0.21, 8.65], "O81": [0.39, 10.67, 1.26], "O82": [3.38, 10.88, 6.39], "O83": [2.26, -0.02, 3.27], "O85": [5.04, 4.21, 5.14], "O86": [2.41, 6.23, 1.53], "O89": [5.12, 2.1, 6.7], "O90": [5.77, 8.37, 8.11], "O93": [0.59, 1.04, 6.9], "O94": [7.88, 4.51, 0.06], "O95": [6.38, 10.61, 2.32], "O97": [2.15, 8.66, 0.49], "O103": [4.29, 2.75, 9.0], "O104": [7.17, 8.12, 10.03], "O105": [3.52, 7.34, 10.08], "O106": [2.0, 10.92, 9.08], "O107": [10.23, 1.02, 9.08], "Pd108": [5.58, 7.03, 9.53]}}, {"charge": "−2", "unpaired_electrons": 0, "carriers": "on or beside the defect", "lowest_of_the_charges_tried_at_fermi_levels": "unknown, as one charge has no reliable energy", "formation_energy_in_r2scan_ev": 12.77, "correction_included_in_hse06_ev": 0.43, "bonds_of_the_added_Pd": "O at 1.97, O at 2.00, O at 2.01, O at 2.27 Å", "other_minima": [{"uncorrected_energy_over_this_in_hse06_ev": 0.23, "unpaired_electrons": 0}], "unpaired_electrons_tried_in_either_method": [0, 2], "starts": {"HSE06": 2, "r²SCAN": 19}, "largest_force_ev_per_angstrom": 0.004, "relaxed_positions_of_atoms_that_moved_over_0.15_angstrom": {"Hf6": [6.19, 1.64, 8.73], "Hf7": [9.14, 11.45, 10.56], "Hf10": [2.78, 4.5, 9.31], "Hf11": [5.16, 4.23, 7.29], "Hf12": [5.83, 4.16, 10.52], "Hf13": [3.14, 1.65, 7.71], "Hf15": [3.71, 9.58, 9.51], "Hf16": [7.5, 6.67, 5.76], "Hf17": [6.74, 9.45, 0.63], "Hf18": [2.32, 3.97, 1.81], "Hf20": [9.87, 4.36, 0.09], "Hf21": [1.59, 9.12, 2.08], "Hf22": [10.92, 6.37, 2.72], "Hf26": [4.35, 6.16, 4.72], "Hf27": [3.96, 7.01, 1.22], "Hf29": [1.55, 1.05, -0.08], "Hf30": [8.9, 7.8, 11.14], "Hf31": [10.01, 2.57, 7.85], "Hf32": [4.55, 2.48, 4.62], "Hf33": [1.18, 7.05, 10.14], "Hf35": [7.8, 0.8, 5.57], "O36": [5.64, 6.15, 6.5], "O39": [10.97, 7.82, 0.98], "O42": [8.63, 5.13, 6.44], "O43": [4.82, 8.84, 11.06], "O44": [1.65, 2.08, 1.69], "O45": [2.92, 12.97, 5.71], "O48": [2.99, 3.87, 3.73], "O49": [10.18, 2.37, 0.3], "O50": [1.8, 2.6, 9.16], "O51": [8.73, 2.74, 3.26], "O52": [9.86, 6.62, 9.74], "O53": [5.18, 9.96, 4.44], "O54": [4.69, 5.39, 8.91], "O55": [9.05, 6.21, 1.83], "O57": [3.32, 8.47, 7.89], "O58": [6.92, 11.12, 7.29], "O59": [7.18, 10.8, 9.85], "O61": [6.8, 8.77, 6.02], "O63": [8.85, 2.37, 6.13], "O64": [1.19, 4.87, 10.63], "O66": [7.08, 7.9, 1.97], "O67": [8.33, 1.79, 8.77], "O68": [8.78, 9.5, 0.96], "O69": [3.52, 8.58, 2.52], "O70": [3.01, 3.89, 7.21], "O73": [10.85, 4.04, 6.54], "O76": [6.63, 3.68, 8.49], "O77": [4.72, 5.9, 2.73], "O78": [8.64, 7.83, 4.41], "O79": [0.9, 8.27, 8.57], "O80": [4.46, 0.43, 8.79], "O82": [3.47, 10.84, 6.5], "O84": [7.85, 5.18, 4.13], "O85": [5.12, 4.27, 5.13], "O86": [2.13, 6.11, 2.15], "O89": [5.05, 2.19, 6.71], "O90": [5.65, 8.91, 8.3], "O91": [10.92, 4.43, 1.93], "O94": [7.93, 4.53, 0.09], "O97": [2.37, 8.48, 0.23], "O101": [0.6, 8.13, 3.59], "O102": [9.43, 9.72, 9.21], "O103": [4.37, 2.94, 9.0], "O105": [3.07, 6.47, 10.25], "O106": [2.19, 10.81, 9.05], "O107": [10.56, 1.0, 9.17], "Pd108": [5.88, 6.93, 9.37]}}, {"charge": "−3", "unpaired_electrons": 1, "carriers": "on or beside the defect", "lowest_of_the_charges_tried_at_fermi_levels": "unknown, as one charge has no reliable energy", "formation_energy_in_r2scan_ev": 15.16, "correction_included_in_hse06_ev": 0.96, "bonds_of_the_added_Pd": "O at 2.06, O at 2.10, O at 2.23 Å", "atoms_with_most_spin": [{"atom": "Pd108", "spin": 0.77}], "unpaired_electrons_tried_in_either_method": [1, 3], "starts": {"HSE06": 1, "r²SCAN": 17}, "largest_force_ev_per_angstrom": 0.024, "relaxed_positions_of_atoms_that_moved_over_0.15_angstrom": {"Hf6": [6.19, 1.67, 8.75], "Hf7": [9.15, 11.47, 10.57], "Hf9": [9.34, 3.97, 4.84], "Hf10": [2.76, 4.48, 9.31], "Hf11": [5.13, 4.22, 7.29], "Hf12": [5.82, 4.23, 10.52], "Hf13": [3.14, 1.63, 7.72], "Hf15": [3.76, 9.57, 9.47], "Hf16": [7.49, 6.69, 5.77], "Hf17": [6.76, 9.42, 0.58], "Hf18": [2.32, 3.97, 1.81], "Hf20": [9.87, 4.37, 0.11], "Hf21": [1.62, 9.12, 2.05], "Hf22": [10.92, 6.36, 2.72], "Hf27": [3.99, 6.99, 1.2], "Hf29": [1.56, 1.04, -0.07], "Hf30": [8.91, 7.81, 11.14], "Hf31": [10.03, 2.58, 7.87], "Hf32": [4.56, 2.48, 4.62], "Hf33": [1.19, 7.05, 10.13], "Hf35": [7.83, 0.82, 5.56], "O36": [5.63, 6.17, 6.49], "O39": [10.99, 7.83, 0.97], "O42": [8.62, 5.14, 6.46], "O43": [4.84, 8.82, 11.03], "O44": [1.66, 2.07, 1.7], "O45": [2.94, 12.94, 5.68], "O48": [2.98, 3.84, 3.72], "O49": [10.19, 2.39, 0.3], "O50": [1.78, 2.59, 9.17], "O51": [8.73, 2.75, 3.28], "O52": [9.86, 6.63, 9.73], "O54": [4.61, 5.32, 8.88], "O55": [9.07, 6.19, 1.81], "O57": [3.35, 8.4, 7.89], "O58": [7.0, 11.2, 7.31], "O59": [7.2, 10.85, 9.89], "O61": [6.8, 8.79, 6.04], "O63": [8.87, 2.39, 6.14], "O64": [1.17, 4.88, 10.65], "O66": [7.12, 7.9, 1.96], "O67": [8.35, 1.85, 8.81], "O68": [8.8, 9.51, 0.96], "O70": [2.97, 3.85, 7.2], "O73": [10.84, 4.06, 6.54], "O76": [6.62, 3.7, 8.49], "O78": [8.64, 7.83, 4.41], "O79": [0.9, 8.27, 8.55], "O80": [4.45, 0.49, 8.87], "O82": [3.49, 10.81, 6.54], "O84": [7.84, 5.2, 4.14], "O85": [5.1, 4.28, 5.13], "O86": [2.12, 6.1, 2.15], "O89": [5.04, 2.19, 6.7], "O90": [5.62, 9.14, 8.3], "O91": [10.91, 4.4, 1.95], "O92": [6.33, 2.06, 0.15], "O94": [7.93, 4.51, 0.11], "O97": [2.39, 8.47, 0.21], "O98": [3.62, 7.95, 5.44], "O101": [0.6, 8.13, 3.57], "O102": [9.44, 9.78, 9.19], "O103": [4.35, 2.92, 8.97], "O104": [7.4, 8.21, 9.88], "O105": [3.06, 6.44, 10.26], "O106": [2.21, 10.79, 9.04], "O107": [10.58, 1.01, 9.18], "Pd108": [5.96, 6.84, 9.22]}}, {"charge": "−4", "unpaired_electrons": 0, "carriers": "on or beside the defect", "lowest_of_the_charges_tried_at_fermi_levels": "unknown, as one charge has no reliable energy", "formation_energy_in_r2scan_ev": 18.42, "correction_included_in_hse06_ev": 1.51, "bonds_of_the_added_Pd": "O at 2.18, O at 2.31, Hf at 2.73 Å", "other_minima": [{"uncorrected_energy_over_this_in_hse06_ev": 0.13, "unpaired_electrons": 0}], "unpaired_electrons_tried_in_either_method": [0, 2], "starts": {"HSE06": 2, "r²SCAN": 16}, "largest_force_ev_per_angstrom": 0.037, "relaxed_positions_of_atoms_that_moved_over_0.15_angstrom": {"Hf6": [6.18, 1.77, 8.72], "Hf7": [9.12, 11.46, 10.54], "Hf8": [9.96, 6.05, 7.66], "Hf9": [9.3, 3.94, 4.84], "Hf10": [2.71, 4.54, 9.25], "Hf11": [5.06, 4.37, 7.3], "Hf12": [5.83, 4.27, 10.58], "Hf15": [3.77, 9.66, 9.53], "Hf17": [6.75, 9.4, 0.53], "Hf18": [2.31, 3.95, 1.79], "Hf20": [9.87, 4.34, 0.1], "Hf21": [1.61, 9.09, 2.08], "Hf22": [10.9, 6.35, 2.73], "Hf23": [7.64, 9.27, 8.11], "Hf27": [3.98, 6.96, 1.19], "Hf28": [2.07, 7.28, 6.92], "Hf29": [1.55, 1.01, -0.08], "Hf30": [8.84, 7.78, 11.16], "Hf31": [10.02, 2.57, 7.84], "Hf32": [4.55, 2.47, 4.62], "Hf33": [1.14, 7.03, 10.21], "Hf34": [4.24, 10.59, 2.65], "Hf35": [7.81, 0.78, 5.57], "O36": [5.76, 6.16, 6.39], "O40": [1.27, 5.84, 8.28], "O42": [8.61, 5.14, 6.45], "O43": [4.82, 8.8, 11.05], "O44": [1.66, 2.05, 1.68], "O47": [5.81, 6.05, 0.65], "O48": [2.97, 3.79, 3.67], "O49": [10.19, 2.35, 0.29], "O50": [1.82, 2.58, 9.23], "O51": [8.71, 2.72, 3.27], "O52": [9.81, 6.6, 9.78], "O53": [5.19, 9.94, 4.44], "O54": [3.75, 5.8, 7.88], "O55": [9.04, 6.18, 1.86], "O57": [3.29, 8.56, 7.93], "O58": [6.96, 11.21, 7.33], "O59": [7.16, 10.89, 9.88], "O61": [6.8, 8.81, 6.07], "O63": [8.86, 2.35, 6.13], "O64": [1.15, 4.86, 10.65], "O66": [7.16, 7.92, 1.96], "O67": [8.32, 1.88, 8.8], "O68": [8.79, 9.51, 0.92], "O69": [3.54, 8.54, 2.52], "O70": [2.78, 3.67, 7.16], "O71": [4.62, 1.66, 2.75], "O73": [10.8, 4.01, 6.5], "O74": [2.45, 5.78, 5.45], "O76": [6.61, 3.79, 8.46], "O78": [8.67, 7.84, 4.4], "O79": [0.89, 8.22, 8.62], "O80": [4.37, 0.68, 8.92], "O82": [3.5, 10.83, 6.53], "O84": [7.81, 5.17, 4.15], "O85": [5.01, 4.27, 5.17], "O86": [2.09, 6.09, 2.09], "O90": [5.57, 9.22, 8.36], "O91": [10.89, 4.38, 1.95], "O92": [6.31, 2.07, 0.14], "O94": [7.94, 4.51, 0.14], "O99": [9.38, 10.21, 6.64], "O102": [9.42, 9.78, 9.15], "O103": [4.38, 3.31, 9.04], "O104": [7.35, 8.17, 9.89], "O105": [3.04, 6.44, 10.21], "O106": [2.17, 10.78, 9.07], "O107": [10.55, 1.01, 9.14], "Pd108": [5.41, 6.52, 9.1]}}]}